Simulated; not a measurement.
{"formula": "AgScSnSeS2", "space_group": "Cmcm", "property": "band gap under pressure", "method": {"name": "r²SCAN, from cells of slightly less and more volume with the shape and atoms relaxed, at 0 K", "program": "dft", "known_error": "In our tests of r²SCAN on nine mostly stiff crystals without moments, the gap's dE/d ln V was on average 1.0 eV from the measured one and its dE/dP 7 meV per GPa, though a soft crystal's error per GPa can be many times that."}, "notes": ["The slopes leave out spin–orbit coupling, which can change them.", "The remaining notes are on the crystal's structure and ground state.", "r²SCAN puts Cu's and Ag's filled d levels too high, so such a compound's gap is typically 0.6 to 1.1 eV too narrow, and can close."], "structure": {"cell": {"a": 3.821, "b": 14.02, "c": 10.424}, "sites": [["Ag", "4c", 0, 0.3455, 0.25], ["Sc", "4a", 0, 0, 0], ["Sn", "4c", 0, 0.6809, 0.25], ["Se", "4c", 0, 0.0429, 0.25], ["S", "8f", 0, 0.375, 0.0193]], "relaxed_in": "r²SCAN", "starting_structure": "a calculated one from the Open Quantum Materials Database"}, "values": {"gap_slope_with_pressure_meV_per_GPa": -138, "gap_slope_with_log_volume_eV": 5.0, "least_direct_gap_slope_with_log_volume_eV": 2.73, "hydrostatic_bulk_modulus_GPa": 36.1}, "ground_state": {"method": "r²SCAN", "program": "dft", "energy_above_hull_meV_per_atom": 88, "band_gap_eV": 0.94, "band_gap_with_spin_orbit_eV": 0.92, "magnetic_order": "none"}, "notes_on_the_results": {"notes": ["With 2% less and more volume (steps of 0.02 in ln V), and the shape and atoms relaxed, the pressure changes by +0.76 and −0.68 GPa, which is a bulk modulus of 36.1 GPa. Each 1% of volume changes a by 0.22%, b by 0.72% and c by 0.06%.", "The r²SCAN gap changes by −98 meV when squeezed and by +101 meV when stretched, so dE/d ln V is 5.00 eV and dE/dP is −138.4 meV per GPa.", "The least direct gap changes by −54 meV when squeezed and by +55 meV when stretched, so its dE/d ln V is 2.73 eV and its dE/dP is −75.7 meV per GPa."]}, "run_times": {"this_property": ["r²SCAN relaxation in a fixed cell, 6 runs (12 atoms, 144 k-points): from 11 s to 25 s (both of those: 5 steps) on 16 vCPUs (AMD EPYC), summing to 1.8 min.", "r²SCAN single point with band energies, 3 runs (12 atoms, bands at 34 k-points): from 20 s (48 k-points) to 24 s (96 k-points) on 4 vCPUs (AMD EPYC), summing to 68 s.", "Together these used 33 vCPU-minutes."]}}